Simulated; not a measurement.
{"formula": "MgIn2GeO6", "space_group": "R3", "property": "dielectric response", "method": {"name": "r²SCAN perturbation theory, at 0 K", "program": "dft", "known_error": "In our tests against measurements, in r²SCAN, electronic permittivities of main-group and closed-shell compounds were typically 4% too high (65 crystals), and static ones under 20 were 4% off (85, mostly measured at room temperature)."}, "notes": ["The indices and the reflectance, at normal incidence, hold well below the gap and above the vibrations, and the polarisability is by Clausius and Mossotti's relation. A single permittivity is a mean over directions, and the single index and the reflectance follow from the mean electronic permittivity. The principal indices are listed lowest first, and the birefringence is their spread.", "Tensors have x along a and y in the plane of a and b, and a Born tensor is that of the atom at its site's listed position, with a row for each direction of the field. An element's sites are numbered in the structure's order.", "The listed frequencies are harmonic, at Γ and transverse, with each degenerate set given once. Stability away from Γ wasn't calculated.", "The static permittivity is for a cell that keeps its shape, so it leaves out any part from a piezoelectric strain.", "The remaining notes are on the crystal's structure and ground state.", "The gap in r²SCAN is typically 20 to 30% too narrow, by our tests."], "values": {"static_permittivity": 11.9, "electronic_permittivity": 3.97, "ionic_permittivity": 7.96, "refractive_index": 1.99, "principal_refractive_indices": [1.955, 2.01, 2.01], "birefringence": 0.055, "reflectance_below_the_gap": 0.11, "electronic_polarisability_Å3_per_formula_unit": 13.1, "static_permittivity_tensor": [[10.9, 0, 0], [0, 10.9, 0], [0, 0, 14.0]], "electronic_permittivity_tensor": [[4.04, 0, 0], [0, 4.04, 0], [0, 0, 3.82]], "born_charges_e": [{"site": "Mg", "mean": 2.2, "tensor": [[2.19, -0.01, 0], [0.01, 2.19, 0], [0, 0, 2.2]]}, {"site": "In1", "mean": 3.28, "tensor": [[3.47, -0.25, 0], [0.25, 3.47, 0], [0, 0, 2.9]]}, {"site": "In2", "mean": 3.39, "tensor": [[3.29, 0.06, 0], [-0.06, 3.29, 0], [0, 0, 3.61]]}, {"site": "Ge", "mean": 3.92, "tensor": [[3.99, 0.47, 0], [-0.47, 3.99, 0], [0, 0, 3.77]]}, {"site": "O1", "mean": -2.1, "tensor": [[-1.89, 0.09, -0.23], [0.22, -2.29, -0.03], [-0.3, -0.12, -2.13]]}, {"site": "O2", "mean": -2.16, "tensor": [[-2.09, -0.14, -0.37], [-0.09, -2.35, -0.24], [-0.48, -0.26, -2.03]]}], "infrared_active_frequencies_cm-1": [143, 183, 206, 242, 291, 304, 322, 346, 365, 422, 434, 468, 472, 539, 540, 619, 638, 666], "permittivity_that_each_adds": [0.03, 0.0, 1.15, 0.56, 0.09, 1.41, 0.46, 0.93, 0.34, 1.02, 0.01, 0.35, 1.45, 0.12, 0.04, 0.0, 0.01, 0.0], "other_optical_frequencies_cm-1": [], "highest_polar_longitudinal_frequency_cm-1": 679}, "structure": {"cell": {"a": 5.249, "c": 13.837}, "sites": [["Mg", "3a", 0, 0, 0], ["In", "3a", 0, 0, 0.2176], ["In", "3a", 0, 0, 0.721], ["Ge", "3a", 0, 0, 0.5081], ["O", "9b", 0.0279, 0.7296, 0.5987], ["O", "9b", 0.0505, 0.3363, 0.1054]], "relaxed_in": "r²SCAN", "starting_structure": "a calculated one from the Alexandria database"}, "ground_state": {"method": "r²SCAN", "program": "dft", "energy_above_hull_meV_per_atom": 42, "magnetic_order": "none"}, "notes_on_the_results": {"notes": ["Of the 7.96 that the ions add to the mean permittivity, 1.45 comes from the vibration at 472 cm⁻¹ (kinetic energy 81% O and 11% Mg), 1.41 from that at 304 cm⁻¹ (61% Mg and 35% O) and 1.15 from that at 206 cm⁻¹ (50% In, 26% O and 16% Ge). The polar vibrations' mean frequency, weighted by what each adds and taken over inverse squares, is 311 cm⁻¹.", "The lowest optical vibration's kinetic energy is 82% In and 13% Ge, and the highest one's 99% O."]}, "run_times": {"this_property": ["r²SCAN DFPT Γ-point phonons, permittivity and Born charges with their ground state (10 atoms, 5×5×5 k-mesh, further k-points of its own for the field's response): 40 s on 16 vCPUs (Intel Xeon)."]}}